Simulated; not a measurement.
{"formula": "LaNi4Al", "space_group": "P-6m2", "property": "Bader charges", "method": {"name": "r²SCAN, with Bader's analysis of the density", "program": "our DFT code", "known_error": "In our tests on over 100 crystals, our DFT code's and VASP's mean charges of an element differed by 0.01 e in the median, and by about 0.3 e at most, in perchlorates, where our DFT code's match a calculation with all the electrons."}, "notes": ["Sites are numbered by element in the order of the structure's list, and are given only where an element's atoms differ by 0.05 e or more.", "A Bader charge is not an oxidation state: in a salt it's usually smaller, and in an alloy it also counts how the atoms share the space.", "Our own script averages the atoms' charges, and gives any maximum of the density on a bond between two like atoms of a non-metal or metalloid to those atoms.", "Electrons between the atoms, as in an electride, count as an atom's unless the density has a maximum there."], "structure": {"cell": {"a": 5.158, "c": 3.836}, "sites": [["La", "1a", 0, 0, 0], ["Ni", "1c", "1/3", "2/3", 0], ["Ni", "3k", 0.497, 0.503, 0.5], ["Al", "1e", "2/3", "1/3", 0]], "relaxed_in": "r²SCAN", "starting_structure": "a calculated one from the Alexandria database"}, "values": {"mean_charges_e": {"La": 1.39, "Ni": -0.71, "Al": 1.45}, "charges_of_unlike_sites_e": {"Ni1": -0.37, "Ni2": -0.82}, "mean_basin_volumes_Å3": {"La": 20.2, "Ni": 15.1, "Al": 7.9}}, "ground_state": {"method": "r²SCAN", "program": "our DFT code", "energy_above_hull_meV_per_atom": 53, "magnetic_order": "none"}, "notes_on_the_results": {"notes": ["The remaining notes are on the crystal's structure and ground state.", "The crystal lies 53 meV per atom above another structure of this formula, one from the Materials Project in space group Cmmm."]}, "run_times": {"this_property": ["Our DFT code, r²SCAN single point with Bader charges (6 atoms, 1,300 k-points): 63 s on 4 vCPUs (Intel Xeon)."]}}